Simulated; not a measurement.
{"series": "on α-cristobalite SiO₂(101) with 4.9 single silanols per nm²: first HfL₄ binds at O–H and loses L as HL; and in this step iPrOH replaces the grafted group's L with OiPr, releasing HL", "what_changes": "the ligand L", "about": "These values are gathered from the members' own records, and the series may have further members that aren't given here. A pair of members is compared in the methods that have both. The methods disagree on it if two put it in opposite orders, each by more than any stated margin, and it's otherwise too close to tell if one is within that margin. Signs are counted likewise. A percentage is null where the mean size is within the margin. Agreement between methods doesn't show that they're right.", "quantities": [{"quantity": "the barrier from the lowest earlier minimum on the surface to the saddle, in eV", "methods_and_checks": ["Plane-wave PAW DFT on slabs in the DFT code, with no zero-point terms. A learned potential proposed the structures, r²SCAN+rVV10 converged them, and any other method is a single point on those. This sort of step missed our check against measurements. Against 4 measured apparent activation energies, of silanes with silica's OH and of water with Al–CH₃, with zero-point terms added, r²SCAN+rVV10 was off by 0.27 eV on average (31% of their mean size), and too low in 2. On the same structures the error was 0.26 eV (30%) in HSE06-D3(BJ), 0.28 eV (33%) in rev-vdW-DF2, 0.48 eV (56%) in RPBE. Of 5 differences over 0.3 eV between those cases, r²SCAN+rVV10 had the right sign in 3, and was off by 0.45 eV (55%) on average. One reference was measured in supercritical CO₂, and one is our slope through two measured rates. No barrier of a metal precursor, or on a nitride, was checked. As a rough test of energies, one molecule's ligand exchanges in r²SCAN+rVV10 released this share of a whole cycle's measured heat, which includes the film's condensation: 72% for Al₂O₃. RPBE has no dispersion term, so can put a state that dispersion binds, as it does a large adsorbed molecule, far too high. The methods' agreement is therefore also counted without it."], "members": [{"member": "Cl", "r²SCAN+rVV10": 0.96, "HSE06-D3(BJ)": 0.98, "rev-vdW-DF2": 0.89, "RPBE": 0.76, "ωB97M-V": 1.14}, {"member": "NEtMe", "r²SCAN+rVV10": 0.3, "HSE06-D3(BJ)": 0.39, "rev-vdW-DF2": 0.34, "RPBE": 0.58, "ωB97M-V": 0.33}], "agreement": {"margin": 0.03, "all methods but RPBE": {"on_each_member's_sign": {"agree": 2, "disagree": 0}, "on_each_pair's_order": {"agree": 1, "disagree": 0}}, "all methods": {"on_each_member's_sign": {"agree": 2, "disagree": 0}, "on_each_pair's_order": {"agree": 1, "disagree": 0}}, "HSE06-D3(BJ) against r²SCAN+rVV10": {"on_each_member's_sign": {"agree": 2, "disagree": 0}, "on_each_pair's_order": {"agree": 1, "disagree": 0}, "mean_difference": 0.055, "mean_absolute_difference_as_percent_of_the_mean_size": 8.7, "mean_absolute_difference_in_changes_between_members_as_percent_of_their_mean_size": 10.6}, "rev-vdW-DF2 against r²SCAN+rVV10": {"on_each_member's_sign": {"agree": 2, "disagree": 0}, "on_each_pair's_order": {"agree": 1, "disagree": 0}, "mean_difference": -0.015, "mean_absolute_difference_as_percent_of_the_mean_size": 8.7, "mean_absolute_difference_in_changes_between_members_as_percent_of_their_mean_size": 16.7}, "ωB97M-V against r²SCAN+rVV10": {"on_each_member's_sign": {"agree": 2, "disagree": 0}, "on_each_pair's_order": {"agree": 1, "disagree": 0}, "mean_difference": 0.105, "mean_absolute_difference_as_percent_of_the_mean_size": 16.7, "mean_absolute_difference_in_changes_between_members_as_percent_of_their_mean_size": 22.7}, "RPBE against r²SCAN+rVV10": {"on_each_member's_sign": {"agree": 2, "disagree": 0}, "on_each_pair's_order": {"agree": 1, "disagree": 0}, "mean_difference": 0.04, "mean_absolute_difference_as_percent_of_the_mean_size": 38.1, "mean_absolute_difference_in_changes_between_members_as_percent_of_their_mean_size": 72.7}}}, {"quantity": "the largest rise on the whole way from the reactants to the products, any desorption included, in eV", "methods_and_checks": ["Plane-wave PAW DFT on slabs in the DFT code, with no zero-point terms. A learned potential proposed the structures, r²SCAN+rVV10 converged them, and any other method is a single point on those. This sort of step missed our check against measurements. Against 4 measured apparent activation energies, of silanes with silica's OH and of water with Al–CH₃, with zero-point terms added, r²SCAN+rVV10 was off by 0.27 eV on average (31% of their mean size), and too low in 2. On the same structures the error was 0.26 eV (30%) in HSE06-D3(BJ), 0.28 eV (33%) in rev-vdW-DF2, 0.48 eV (56%) in RPBE. Of 5 differences over 0.3 eV between those cases, r²SCAN+rVV10 had the right sign in 3, and was off by 0.45 eV (55%) on average. One reference was measured in supercritical CO₂, and one is our slope through two measured rates. No barrier of a metal precursor, or on a nitride, was checked. As a rough test of energies, one molecule's ligand exchanges in r²SCAN+rVV10 released this share of a whole cycle's measured heat, which includes the film's condensation: 72% for Al₂O₃. RPBE has no dispersion term, so can put a state that dispersion binds, as it does a large adsorbed molecule, far too high. The methods' agreement is therefore also counted without it."], "members": [{"member": "Cl", "r²SCAN+rVV10": 1.25, "HSE06-D3(BJ)": 1.23, "rev-vdW-DF2": 1.11, "RPBE": 0.76, "ωB97M-V": 1.28}, {"member": "NEtMe", "r²SCAN+rVV10": 0.67, "HSE06-D3(BJ)": 0.53, "rev-vdW-DF2": 0.49, "RPBE": 0.58, "ωB97M-V": 0.7}], "agreement": {"margin": 0.03, "all methods but RPBE": {"on_each_member's_sign": {"agree": 2, "disagree": 0}, "on_each_pair's_order": {"agree": 1, "disagree": 0}}, "all methods": {"on_each_member's_sign": {"agree": 2, "disagree": 0}, "on_each_pair's_order": {"agree": 1, "disagree": 0}}, "HSE06-D3(BJ) against r²SCAN+rVV10": {"on_each_member's_sign": {"agree": 2, "disagree": 0}, "on_each_pair's_order": {"agree": 1, "disagree": 0}, "mean_difference": -0.08, "mean_absolute_difference_as_percent_of_the_mean_size": 8.3, "mean_absolute_difference_in_changes_between_members_as_percent_of_their_mean_size": 20.7}, "rev-vdW-DF2 against r²SCAN+rVV10": {"on_each_member's_sign": {"agree": 2, "disagree": 0}, "on_each_pair's_order": {"agree": 1, "disagree": 0}, "mean_difference": -0.16, "mean_absolute_difference_as_percent_of_the_mean_size": 16.7, "mean_absolute_difference_in_changes_between_members_as_percent_of_their_mean_size": 6.9}, "ωB97M-V against r²SCAN+rVV10": {"on_each_member's_sign": {"agree": 2, "disagree": 0}, "on_each_pair's_order": {"agree": 1, "disagree": 0}, "mean_difference": 0.03, "mean_absolute_difference_as_percent_of_the_mean_size": 3.1, "mean_absolute_difference_in_changes_between_members_as_percent_of_their_mean_size": 0.0}, "RPBE against r²SCAN+rVV10": {"on_each_member's_sign": {"agree": 2, "disagree": 0}, "on_each_pair's_order": {"agree": 1, "disagree": 0}, "mean_difference": -0.29, "mean_absolute_difference_as_percent_of_the_mean_size": 30.2, "mean_absolute_difference_in_changes_between_members_as_percent_of_their_mean_size": 69.0}}}, {"quantity": "the saddle's energy from the gas, in eV", "methods_and_checks": ["Plane-wave PAW DFT on slabs in the DFT code, with no zero-point terms. A learned potential proposed the structures, r²SCAN+rVV10 converged them, and any other method is a single point on those. This sort of step missed our check against measurements. Against 4 measured apparent activation energies, of silanes with silica's OH and of water with Al–CH₃, with zero-point terms added, r²SCAN+rVV10 was off by 0.27 eV on average (31% of their mean size), and too low in 2. On the same structures the error was 0.26 eV (30%) in HSE06-D3(BJ), 0.28 eV (33%) in rev-vdW-DF2, 0.48 eV (56%) in RPBE. Of 5 differences over 0.3 eV between those cases, r²SCAN+rVV10 had the right sign in 3, and was off by 0.45 eV (55%) on average. One reference was measured in supercritical CO₂, and one is our slope through two measured rates. No barrier of a metal precursor, or on a nitride, was checked. As a rough test of energies, one molecule's ligand exchanges in r²SCAN+rVV10 released this share of a whole cycle's measured heat, which includes the film's condensation: 72% for Al₂O₃. RPBE has no dispersion term, so can put a state that dispersion binds, as it does a large adsorbed molecule, far too high. The methods' agreement is therefore also counted without it."], "members": [{"member": "Cl", "r²SCAN+rVV10": -0.28, "HSE06-D3(BJ)": -0.2, "rev-vdW-DF2": -0.24, "RPBE": 0.46, "ωB97M-V": -0.14}, {"member": "NEtMe", "r²SCAN+rVV10": -0.73, "HSE06-D3(BJ)": -0.61, "rev-vdW-DF2": -0.63, "RPBE": 0.42, "ωB97M-V": -0.65}], "agreement": {"margin": 0.03, "all methods but RPBE": {"on_each_member's_sign": {"agree": 2, "disagree": 0}, "on_each_pair's_order": {"agree": 1, "disagree": 0}}, "all methods": {"on_each_member's_sign": {"agree": 0, "disagree": 2}, "on_each_pair's_order": {"agree": 1, "disagree": 0}}, "HSE06-D3(BJ) against r²SCAN+rVV10": {"on_each_member's_sign": {"agree": 2, "disagree": 0}, "on_each_pair's_order": {"agree": 1, "disagree": 0}, "mean_difference": 0.1, "mean_absolute_difference_as_percent_of_the_mean_size": 19.8, "mean_absolute_difference_in_changes_between_members_as_percent_of_their_mean_size": 8.9}, "rev-vdW-DF2 against r²SCAN+rVV10": {"on_each_member's_sign": {"agree": 2, "disagree": 0}, "on_each_pair's_order": {"agree": 1, "disagree": 0}, "mean_difference": 0.07, "mean_absolute_difference_as_percent_of_the_mean_size": 13.9, "mean_absolute_difference_in_changes_between_members_as_percent_of_their_mean_size": 13.3}, "ωB97M-V against r²SCAN+rVV10": {"on_each_member's_sign": {"agree": 2, "disagree": 0}, "on_each_pair's_order": {"agree": 1, "disagree": 0}, "mean_difference": 0.11, "mean_absolute_difference_as_percent_of_the_mean_size": 21.8, "mean_absolute_difference_in_changes_between_members_as_percent_of_their_mean_size": 13.3}, "RPBE against r²SCAN+rVV10": {"on_each_member's_sign": {"agree": 0, "disagree": 2}, "on_each_pair's_order": {"agree": 1, "disagree": 0}, "mean_difference": 0.945, "mean_absolute_difference_as_percent_of_the_mean_size": 187.1, "mean_absolute_difference_in_changes_between_members_as_percent_of_their_mean_size": 91.1}}}, {"quantity": "the adsorption energy, in eV", "methods_and_checks": ["Plane-wave PAW DFT on slabs in the DFT code, with no zero-point terms. A learned potential proposed the structures, r²SCAN+rVV10 converged them, and any other method is a single point on those. This sort of step missed our check against measurements. Against 4 measured apparent activation energies, of silanes with silica's OH and of water with Al–CH₃, with zero-point terms added, r²SCAN+rVV10 was off by 0.27 eV on average (31% of their mean size), and too low in 2. On the same structures the error was 0.26 eV (30%) in HSE06-D3(BJ), 0.28 eV (33%) in rev-vdW-DF2, 0.48 eV (56%) in RPBE. Of 5 differences over 0.3 eV between those cases, r²SCAN+rVV10 had the right sign in 3, and was off by 0.45 eV (55%) on average. One reference was measured in supercritical CO₂, and one is our slope through two measured rates. No barrier of a metal precursor, or on a nitride, was checked. As a rough test of energies, one molecule's ligand exchanges in r²SCAN+rVV10 released this share of a whole cycle's measured heat, which includes the film's condensation: 72% for Al₂O₃. RPBE has no dispersion term, so can put a state that dispersion binds, as it does a large adsorbed molecule, far too high. The methods' agreement is therefore also counted without it."], "members": [{"member": "Cl", "r²SCAN+rVV10": -1.24, "HSE06-D3(BJ)": -1.18, "rev-vdW-DF2": -1.12, "RPBE": -0.3, "ωB97M-V": -1.28}, {"member": "NEtMe", "r²SCAN+rVV10": -1.02, "HSE06-D3(BJ)": -1.0, "rev-vdW-DF2": -0.97, "RPBE": -0.16, "ωB97M-V": -0.97}], "agreement": {"margin": 0.03, "all methods but RPBE": {"on_each_member's_sign": {"agree": 2, "disagree": 0}, "on_each_pair's_order": {"agree": 1, "disagree": 0}}, "all methods": {"on_each_member's_sign": {"agree": 2, "disagree": 0}, "on_each_pair's_order": {"agree": 1, "disagree": 0}}, "HSE06-D3(BJ) against r²SCAN+rVV10": {"on_each_member's_sign": {"agree": 2, "disagree": 0}, "on_each_pair's_order": {"agree": 1, "disagree": 0}, "mean_difference": 0.04, "mean_absolute_difference_as_percent_of_the_mean_size": 3.5, "mean_absolute_difference_in_changes_between_members_as_percent_of_their_mean_size": 18.2}, "rev-vdW-DF2 against r²SCAN+rVV10": {"on_each_member's_sign": {"agree": 2, "disagree": 0}, "on_each_pair's_order": {"agree": 1, "disagree": 0}, "mean_difference": 0.085, "mean_absolute_difference_as_percent_of_the_mean_size": 7.5, "mean_absolute_difference_in_changes_between_members_as_percent_of_their_mean_size": 31.8}, "ωB97M-V against r²SCAN+rVV10": {"on_each_member's_sign": {"agree": 2, "disagree": 0}, "on_each_pair's_order": {"agree": 1, "disagree": 0}, "mean_difference": 0.005, "mean_absolute_difference_as_percent_of_the_mean_size": 4.0, "mean_absolute_difference_in_changes_between_members_as_percent_of_their_mean_size": 40.9}, "RPBE against r²SCAN+rVV10": {"on_each_member's_sign": {"agree": 2, "disagree": 0}, "on_each_pair's_order": {"agree": 1, "disagree": 0}, "mean_difference": 0.9, "mean_absolute_difference_as_percent_of_the_mean_size": 79.6, "mean_absolute_difference_in_changes_between_members_as_percent_of_their_mean_size": 36.4}}}, {"quantity": "the reaction energy, in eV", "methods_and_checks": ["Plane-wave PAW DFT on slabs in the DFT code, with no zero-point terms. A learned potential proposed the structures, r²SCAN+rVV10 converged them, and any other method is a single point on those. This sort of step missed our check against measurements. Against 4 measured apparent activation energies, of silanes with silica's OH and of water with Al–CH₃, with zero-point terms added, r²SCAN+rVV10 was off by 0.27 eV on average (31% of their mean size), and too low in 2. On the same structures the error was 0.26 eV (30%) in HSE06-D3(BJ), 0.28 eV (33%) in rev-vdW-DF2, 0.48 eV (56%) in RPBE. Of 5 differences over 0.3 eV between those cases, r²SCAN+rVV10 had the right sign in 3, and was off by 0.45 eV (55%) on average. One reference was measured in supercritical CO₂, and one is our slope through two measured rates. No barrier of a metal precursor, or on a nitride, was checked. As a rough test of energies, one molecule's ligand exchanges in r²SCAN+rVV10 released this share of a whole cycle's measured heat, which includes the film's condensation: 72% for Al₂O₃. RPBE has no dispersion term, so can put a state that dispersion binds, as it does a large adsorbed molecule, far too high. The methods' agreement is therefore also counted without it."], "members": [{"member": "Cl", "r²SCAN+rVV10": -0.1, "HSE06-D3(BJ)": -0.08, "rev-vdW-DF2": -0.12, "RPBE": 0.17, "ωB97M-V": -0.11}, {"member": "NEtMe", "r²SCAN+rVV10": -0.83, "HSE06-D3(BJ)": -0.84, "rev-vdW-DF2": -0.8, "RPBE": -0.96, "ωB97M-V": -0.85}], "agreement": {"margin": 0.03, "all methods but RPBE": {"on_each_member's_sign": {"agree": 2, "disagree": 0}, "on_each_pair's_order": {"agree": 1, "disagree": 0}}, "all methods": {"on_each_member's_sign": {"agree": 1, "disagree": 1}, "on_each_pair's_order": {"agree": 1, "disagree": 0}}, "HSE06-D3(BJ) against r²SCAN+rVV10": {"on_each_member's_sign": {"agree": 2, "disagree": 0}, "on_each_pair's_order": {"agree": 1, "disagree": 0}, "mean_difference": 0.005, "mean_absolute_difference_as_percent_of_the_mean_size": 3.2, "mean_absolute_difference_in_changes_between_members_as_percent_of_their_mean_size": 4.1}, "rev-vdW-DF2 against r²SCAN+rVV10": {"on_each_member's_sign": {"agree": 2, "disagree": 0}, "on_each_pair's_order": {"agree": 1, "disagree": 0}, "mean_difference": 0.005, "mean_absolute_difference_as_percent_of_the_mean_size": 5.4, "mean_absolute_difference_in_changes_between_members_as_percent_of_their_mean_size": 6.8}, "ωB97M-V against r²SCAN+rVV10": {"on_each_member's_sign": {"agree": 2, "disagree": 0}, "on_each_pair's_order": {"agree": 1, "disagree": 0}, "mean_difference": -0.015, "mean_absolute_difference_as_percent_of_the_mean_size": 3.2, "mean_absolute_difference_in_changes_between_members_as_percent_of_their_mean_size": 1.4}, "RPBE against r²SCAN+rVV10": {"on_each_member's_sign": {"agree": 1, "disagree": 1}, "on_each_pair's_order": {"agree": 1, "disagree": 0}, "mean_difference": 0.07, "mean_absolute_difference_as_percent_of_the_mean_size": 43.0, "mean_absolute_difference_in_changes_between_members_as_percent_of_their_mean_size": 54.8}}}]}